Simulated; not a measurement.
{"formula": "CaRh2GeSi", "space_group": "I4mm", "property": "Bader charges", "method": {"name": "r²SCAN, with Bader's analysis of the density", "program": "our DFT code", "known_error": "In our tests on over 100 crystals, our DFT code's and VASP's mean charges of an element differed by 0.01 e in the median, and by about 0.3 e at most, in perchlorates, where our DFT code's match a calculation with all the electrons."}, "notes": ["A Bader charge is not an oxidation state: in a salt it's usually smaller, and in an alloy it also counts how the atoms share the space.", "Our own script averages the atoms' charges, and gives any maximum of the density on a bond between two like atoms of a non-metal or metalloid to those atoms.", "Electrons between the atoms, as in an electride, count as an atom's unless the density has a maximum there."], "values": {"mean_charges_e": {"Ca": 1.42, "Rh": -0.86, "Ge": -0.16, "Si": 0.47}, "mean_basin_volumes_Å3": {"Ca": 13.1, "Rh": 19.9, "Ge": 18.5, "Si": 14.7}}, "structure": {"cell": {"a": 4.105, "c": 10.217}, "sites": [["Ca", "2a", 0, 0, 0], ["Rh", "4b", 0, 0.5, 0.2448], ["Ge", "2a", 0, 0, 0.3772], ["Si", "2a", 0, 0, 0.6312]], "relaxed_in": "r²SCAN", "starting_structure": "a calculated one from the Open Quantum Materials Database"}, "ground_state": {"method": "r²SCAN", "program": "our DFT code", "energy_above_hull_meV_per_atom": 0, "magnetic_order": "none"}, "run_times": {"this_property": ["Our DFT code, r²SCAN single point with Bader charges (5 atoms, 972 k-points): 20 s on 4 vCPUs (AMD EPYC)."]}}